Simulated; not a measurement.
{"fragment": "Al(CH3)2Br", "formula": "AlC2H6Br", "face": "Al₃Ta(110)", "about": "Part of a network of reactions for the thermal atomic layer deposition of Al3Ta on itself. The slab was cut from the crystal at rev-vdW-DF2's lattice (a = 3.846, c = 8.550 Å), and is 8.1 Å thick, with its lowest 57% of atoms held and Al outermost. In rev-vdW-DF2 it had the lowest surface energy of 23 endings of 9 low-index faces that aren't polar, each in its smallest cell, at chemical potentials midway between those of the film's equilibria with its two neighbouring solids. In rev-vdW-DF2's tests of this slab with Cl, CO and an adatom, a finer k-mesh than the energies' moved an energy of adsorption by up to 0.01 eV (0.7%), a wider cell (where the site was the same) by 0.01 eV (0.6%), and more held layers by 0.04 eV (2.3%), where the percentages are of those energies' mean size.", "method": "Plane-wave PAW DFT. rev-vdW-DF2 made the structures and vibrations, from starts that learned potentials proposed, and r²SCAN+rVV10, optB88-vdW and RPBE are single points on those structures. optB88-vdW is close kin to rev-vdW-DF2, so their agreement shows little, and RPBE has no dispersion, so it binds large fragments too weakly. A star marks what is adsorbed. Each fragment is alone in its cell on a clean face, where a film that grows is crowded and rough. Energies are electronic, with no zero-point energy unless they say so. The slab is Al66Ta18, with its lowest 48 atoms held, in a cell of 1.40 nm² by 25 Å, with a dipole correction. Its k-mesh is 2×2 shifted for structures and 3×3 for energies, which are extrapolated from a Gaussian smearing of 0.2 eV. Each energy had a search for lower electronic states. rev-vdW-DF2's also tested for a magnet, and the other methods have spin only where it found one. Free molecules and solids were relaxed in rev-vdW-DF2 too, in cells and meshes of their own, and each method has one cutoff for them and the slab. Atoms count as bonded within 1.22 times the sum of their covalent radii plus 0.1 Å, and hollows of different stacking aren't told apart. Wavenumbers are with the slab held still, so by the reduced mass the stretch of a bond to one of its atoms is too low, by up to about half where that atom is much the lighter.", "search": "The learned potential PET-MAD relaxed 112 starts, which were made by docking it at random sites. It then tried 64 changes to the lowest. Another learned potential relaxed 144 more starts. DFT relaxed 5 of the proposed structures.", "known_errors": ["Against 9 binding energies of H, O and small molecules on Ru, Rh and Ir, derived from measurements, the mean absolute error was 0.33 eV (29% of the mean size) in rev-vdW-DF2, 0.49 (43%) in r²SCAN+rVV10, 0.33 (29%) in optB88-vdW and 0.29 (25%) in RPBE. In rev-vdW-DF2, all of them were too strong. RPBE's error is mostly that of NH₃ and two alkanes, which it binds too weakly or not at all. In rev-vdW-DF2, 7 differences between them of over 0.2 eV (0.61 on average) were 25% off, and 100% had the right sign. So rev-vdW-DF2 missed our pass mark (0.2 eV and 25%, with differences under 50% off and 85% right in sign). Trends between faces are barely tested. No measured case had a halogen, a precursor or a large ligand, or was on Mo or a compound.", "In all 26 whole reactions that were checked against tabulated enthalpies (of metal halides, carbonyls and RuO₄), all four methods put the way from the gaseous precursor to the film too far uphill, by a mean 1.6 to 1.9 eV a molecule (47% to 57% of the mean size). Their spread doesn't show this error, and how it's shared among the steps is unknown.", "A random 75 early fragments were searched again, about three times as hard and from another seed. In rev-vdW-DF2 that found a state over 0.1 eV lower (3% of a mean formation energy) in 6 of them, by at most 0.8 eV. The larger ones among them had had about 50 to 65 starts on PET-MAD, where later ones have 112."], "adsorption_energy_eV": {"reaction": "Al(CH3)2Br(g) → Al(CH3)2Br*", "rev-vdW-DF2": -1.56, "r²SCAN+rVV10": -1.73, "optB88-vdW": -1.52, "RPBE": -0.65, "range": "1.08 eV, 79% of their mean size (0.21 eV without RPBE)", "signs": "agree"}, "formation_energy_eV": {"reaction": "Al(solid) + HBr(g) + 2 CH4(g) → Al(CH3)2Br* + 1.5 H2(g)", "rev-vdW-DF2": -1.4, "r²SCAN+rVV10": -1.51, "optB88-vdW": -1.58, "RPBE": -0.4, "range": "1.18 eV, 97% of their mean size (0.18 eV without RPBE)", "signs": "agree"}, "desorption": {"about": "Whole, by detailed balance with an ideal gas, assuming that every collision sticks with no barrier, on 15 sites a nm². It may react sooner. The adsorbate's atoms vibrate harmonically on a rigid slab, with imaginary modes and those under 50 cm⁻¹ raised to that, which understates the entropy of what is loosely bound.", "°C": [200, 300, 400], "rev-vdW-DF2_zero_point_change_on_adsorbing_eV": 0.01, "free_energy_of_adsorption_at_10_Pa_eV": {"rev-vdW-DF2": [-0.16, 0.13, 0.41], "r²SCAN+rVV10": [-0.33, -0.05, 0.23], "optB88-vdW": [-0.12, 0.16, 0.44], "RPBE": [0.76, 1.04, 1.32]}, "log10_rate_constant_per_s": {"rev-vdW-DF2": [2.2, 4.9, 6.8], "r²SCAN+rVV10": [0.3, 3.4, 5.5], "optB88-vdW": [2.6, 5.2, 7.1], "RPBE": [11.9, 12.9, 13.6], "range": [11.6, 9.5, 8.1], "range_without_RPBE": [2.3, 1.8, 1.6]}}, "in_rev-vdW-DF2": {"bonded": "Al to 3 Al and 1 Ta; Br to 1 Al; C to 1 Al", "bonds_to_the_slab_Å": {"Al1–Al(s)": [2.69, 2.92, 3.08], "Al1–Ta(s)": [2.79], "Br2–Al(s)": [2.57], "C3–Al(s)": [2.15]}, "own_bonds_Å": {"Al1–Br2": 2.55, "Al1–C3": 2.3, "Al1–C7": 1.99}, "bader_charge_e": -0.85, "bader_charges_e": {"Al1": 1.53, "Br2": -0.82, "C3": -0.88, "C7": -0.7}, "work_function_eV": {"clean": 4.01, "with_it": 4.11}, "d_band_centre_of_the_bonded_atoms_when_clean_eV": 0.47, "largest_move_of_a_slab_atom_Å": 0.19, "wavenumbers_cm-1": "34 58 93 108 117 142 151 157 173 182 247 268 375 546 587 624 634 664 1176 1201 1379 1388 1394 1398 2904 2909 2952 2976 2989 3003", "poses_and_their_eV_above_it_on_the_structures_mesh": [["Al to 3 Al and 1 Ta; Br to 1 Al; C to 1 Al", 0.0], ["Al to 3 Al and 1 Ta; Br to 1 Al; C to 1 Al", 0.07], ["Al to 4 Al and 1 Ta; Br to 2 Al", 0.14]], "structure_Å": "Al1 0.00 0.00 1.54; Br2 -1.38 1.85 2.61; C3 -1.39 -1.65 2.32; H4 -0.75 -1.35 3.17; H5 -2.41 -1.29 2.55; H6 -1.40 -2.75 2.41; C7 1.49 -0.17 2.84; H8 2.36 0.43 2.54; H9 1.84 -1.21 2.94; H10 1.17 0.17 3.84; Ta(s) 0.09 0.24 -1.24; Al(s) 1.48 -1.92 -0.09; Al(s) -1.31 2.38 0.09; Al(s) -1.32 -1.91 0.19"}, "run_times": ["a search for a fragment's poses with the learned potential PET-MAD (94 atoms): 417 s on 16 vCPUs (AMD EPYC).", "relaxations with a learned potential, and not DFT (94 atoms): 24 s on one shared H100.", "rev-vdW-DF2 relaxation of a slab, 6 runs (84 to 94 atoms): 35 to 277 s each on 16 vCPUs (AMD EPYC, Intel Xeon).", "rev-vdW-DF2 single point on a slab, with a search for lower electronic states, 3 runs (84 to 94 atoms): 18 to 300 s each on 16 vCPUs (AMD EPYC).", "r²SCAN+rVV10 single point on a slab, with a search for lower electronic states, 2 runs (84 to 94 atoms): 126 to 169 s each on 16 vCPUs (AMD EPYC).", "optB88-vdW single point on a slab, with a search for lower electronic states, 2 runs (84 to 94 atoms): 29 to 48 s each on 16 vCPUs (AMD EPYC).", "RPBE single point on a slab, with a search for lower electronic states, 2 runs (84 to 94 atoms): 28 to 37 s each on 16 vCPUs (AMD EPYC).", "rev-vdW-DF2 force constants of an adsorbate by finite differences in the DFT code, 2 runs (94 atoms): 496 to 1,246 s each on 16 vCPUs (AMD EPYC, Intel Xeon)."]}